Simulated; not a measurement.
{"formula": "HfZr5C4", "space_group": "C2/m", "property": "relaxed structure and formation energy", "method": {"name": "r²SCAN", "program": "dft", "known_error": "On alloys and other crystals with few anions or none in our tests, it missed measured formation enthalpies by 0.05 eV per atom and volumes by 1.5% on average. Its competing phases and elements may have used one too. Put on one zero, their energies agreed within 0.13 meV per atom in nine of ten, but about one magnetic run in fifty ended in another state."}, "notes": ["A learned potential took the relaxation's first steps, and DFT finished it. No distortion of lower symmetry was looked for, except any that an order of spins or orbitals brings, so the crystal may be unstable against one.", "The values with spin–orbit coupling rest on a further run, with no atom moved. All the others leave it out.", "The hull is built from a list of measured and predicted phases of these elements, in the same method. Most of those were relaxed by a learned potential and then loosely by DFT, which in a few left the potential's cell as it was.", "In our tests the cohesive energies of 22 transition metals missed by 0.4 eV per atom on average, and a compound carries its elements' errors in proportion.", "The states at the Fermi level are averaged over about 0.1 eV.", "A label such as Zr1 counts that element's sites, in the structure's order.", "The formation energy is relative to hcp Hf, ω-Zr (lower in r²SCAN than its usual form) and graphite.", "Our list of phases has no other structure of this formula, so none was compared."], "structure": {"cell": {"a": 14.408, "b": 3.331, "c": 6.666, "beta": 103.87}, "sites": [["Hf", "2a", 0, 0, 0], ["Zr", "2c", 0, 0, 0.5], ["Zr", "4i", 0.3349, 0, 0.15], ["Zr", "4i", 0.338, 0, 0.6814], ["C", "4i", 0.1676, 0, 0.0894], ["C", "4i", 0.4986, 0, 0.7496]], "relaxed_in": "r²SCAN", "before_relaxation": {"source": "a calculated one from the Alexandria database", "space_group": "C2/m", "cell": {"a": 14.448, "b": 3.341, "c": 6.676, "beta": 103.94}, "sites": [["Hf", "2a", 0, 0, 0], ["Zr", "2c", 0, 0, 0.5], ["Zr", "4i", 0.3351, 0, 0.1507], ["Zr", "4i", 0.3378, 0, 0.6799], ["C", "4i", 0.1676, 0, 0.0891], ["C", "4i", 0.4984, 0, 0.7503]]}}, "values": {"formation_energy_eV_per_atom": -0.83, "energy_above_hull_meV_per_atom": 63, "cohesive_energy_eV_per_atom": 7.36, "band_gap_eV": 0.0, "states_at_fermi_level_per_eV_per_atom": 0.41, "unenhanced_sommerfeld_coefficient_mJ_per_K2_per_mol_of_atoms": 0.97, "density_g_per_cm3": 7.3, "volume_Å3_per_atom": 15.53, "magnetic_order": "none", "formation_energy_with_spin_orbit_eV_per_atom": -0.83, "band_gap_with_spin_orbit_eV": 0.0, "states_at_fermi_level_with_spin_orbit_per_eV_per_atom": 0.42, "dimensions_of_bonding": 3, "is_polar": false, "nearest_neighbours_Å": {"Zr–C": 2.25, "Hf–C": 2.35}, "neighbours": {"Hf": "6 C at 2.35 Å, 10 Zr (4 at 3.22, 4 at 3.25 and 2 at 3.33 Å) and 2 Hf at 3.33 Å [HfC₆ octahedron]", "Zr1": "4 C at 2.36 Å, 10 Zr (4 at 3.32, 2 at 3.33 and 4 at 3.35 Å) and 2 Hf at 3.33 Å", "Zr2": "4 C (2 at 2.30, 1 at 2.33 and 1 at 2.35 Å), 10 Zr at 3.13 to 3.53 Å and 2 Hf at 3.25 Å", "Zr3": "3 C (1 at 2.25 and 2 at 2.27 Å), 10 Zr at 3.13 to 3.53 Å and 2 Hf at 3.22 Å", "C1": "5 Zr (2 at 2.27, 2 at 2.30 and 1 at 2.35 Å) and 1 Hf at 2.35 Å", "C2": "4 Zr (1 at 2.25, 1 at 2.33 and 2 at 2.36 Å) and 2 Hf at 2.35 Å"}, "lowest_mixture_of_other_formulas": [{"formula": "Zr3C2", "space_group": "Fddd", "share_of_atoms": 0.833, "formation_energy_eV_per_atom": -0.885, "structure_is_from": "OQMD"}, {"formula": "Hf3C2", "space_group": "Fddd", "share_of_atoms": 0.167, "formation_energy_eV_per_atom": -0.929, "structure_is_from": "Alexandria"}], "energy_above_that_mixture_meV_per_atom": 63}, "notes_on_the_results": {"notes": ["No lower state came from starting with parallel or opposed spins."]}, "run_times": {"relaxation_and_ground_state": ["The learned potential PET-MAD, first guess at the structure, which DFT may not use (10 atoms): 13 s on 4 vCPUs (Intel Xeon).", "r²SCAN single point, 12 runs: from 10 s (10 atoms, 80 k-points, spin-polarised) to 1.8 min (20 atoms, 144 k-points, spin-polarised, light settings) on 4 vCPUs, summing to 7.9 min.", "r²SCAN relaxation (10 atoms, 288 k-points, 5 steps): 29 s on 4 vCPUs (Intel Xeon Platinum 8488C).", "r²SCAN single point with band energies (10 atoms, 288 k-points, bands at 404 k-points): 9 s on 16 vCPUs (AMD EPYC).", "r²SCAN single point with density of states (10 atoms, 135 k-points, 1,080-point k-mesh for the density of states): 16 s on 4 vCPUs (Intel Xeon 6975P-C).", "r²SCAN+SOC single point with density of states (10 atoms, 135 k-points, 1,080-point k-mesh for the density of states): 4 s on one H100 GPU.", "Together these used 38 vCPU-minutes and 4 s of an H100."]}}